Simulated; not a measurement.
{"formula": "V3Ni5", "space_group": "Cmmm", "property": "altermagnetism and spin splitting", "method": {"name": "r²SCAN", "program": "dft", "known_error": "Its classing of a given order agreed with a second analysis for all 137 antiferromagnets in our tests, so it is as sure as the calculated order and structure."}, "notes": ["The remaining notes are on the crystal's structure and ground state.", "r²SCAN can give a metal moments that are too large, or that the real one lacks, and can choose the wrong order."], "structure": {"cell": {"a": 7.218, "b": 7.266, "c": 3.46}, "sites": [["V", "2a", 0, 0, 0], ["V", "4h", 0.2553, 0, 0.5], ["Ni", "2b", 0.5, 0, 0], ["Ni", "4e", 0.25, 0.25, 0], ["Ni", "4j", 0, 0.2525, 0.5]], "relaxed_in": "r²SCAN", "starting_structure": "a calculated one from the Alexandria database"}, "values": {"is_altermagnet": false, "largest_spin_moment_within_a_sphere_μB": 0.83}, "ground_state": {"method": "r²SCAN", "program": "dft", "energy_above_hull_meV_per_atom": 67, "magnetic_order": "antiferromagnetic"}, "notes_on_the_results": {"notes": ["In the calculated order, spins are opposed in all of the V2–V2 pairs at 3.46 Å and in none at 3.53 Å. An element's sites are numbered as they come in the structure. The real crystal's pattern can be another.", "It isn't an altermagnet, since a translation takes one spin's atoms to the other's, which makes the two spins' bands the same at every k-point. None of the orders that were searched is one."]}}